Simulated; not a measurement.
{"formula": "SeS2", "space_group": "P1", "property": "band gap under pressure", "method": {"name": "r²SCAN+rVV10, from cells of slightly less and more volume with the shape and atoms relaxed, at 0 K", "program": "dft", "known_error": "In our tests of r²SCAN on nine mostly stiff crystals without moments, the gap's dE/d ln V was on average 1.0 eV from the measured one and its dE/dP 7 meV per GPa, though a soft crystal's error per GPa can be many times that."}, "notes": ["Its molecules, chains or layers are only weakly bound to one another, so the modulus, and any slope per GPa, is rough.", "The remaining notes are on the crystal's structure and ground state.", "The gap in r²SCAN+rVV10 is typically 20 to 30% too narrow, by our tests."], "structure": {"cell": {"a": 4.532, "b": 6.285, "c": 6.257, "alpha": 78.89, "beta": 88.56, "gamma": 69.65}, "sites": [["Se", "1a", 0, 0, 0], ["Se", "1a", 0.0176, 0.0066, 0.3744], ["S", "1a", 0.1636, 0.3077, 0.3815], ["S", "1a", 0.5703, 0.2996, 0.8747], ["S", "1a", 0.7155, 0.5695, 0.7451], ["S", "1a", 0.752, 0.5701, 0.4123]], "relaxed_in": "r²SCAN+rVV10", "starting_structure": "a calculated one from the Alexandria database"}, "values": {"gap_slope_with_pressure_meV_per_GPa": -231, "gap_slope_with_log_volume_eV": 2.32, "least_direct_gap_slope_with_log_volume_eV": 1.11, "hydrostatic_bulk_modulus_GPa": 10.0}, "ground_state": {"method": "r²SCAN+rVV10", "program": "dft", "energy_above_hull_meV_per_atom": 45, "band_gap_eV": 1.73, "magnetic_order": "none"}, "notes_on_the_results": {"notes": ["With 2% less and more volume (steps of 0.02 in ln V), and the shape and atoms relaxed, the pressure changes by +0.22 and −0.19 GPa, which is a bulk modulus of 10.0 GPa. Each 1% of volume changes a by 0.62%, b by 0.19% and c by 0.27%, and the angles too.", "The r²SCAN+rVV10 gap changes by −46 meV when squeezed and by +47 meV when stretched, so dE/d ln V is 2.32 eV and dE/dP is −231.4 meV per GPa.", "The least direct gap changes by −22 meV when squeezed and by +22 meV when stretched, so its dE/d ln V is 1.11 eV and its dE/dP is −111.0 meV per GPa."]}, "run_times": {"this_property": ["r²SCAN+rVV10 relaxation in a fixed cell, 11 runs (6 atoms, 240 k-points): from 7 s (1 step) to 30 s (6 steps) on 16 vCPUs (AMD EPYC), summing to 3.8 min.", "r²SCAN+rVV10 single point with band energies, 3 runs (6 atoms, 60 k-points, bands at 84 k-points): 12 s each on 4 vCPUs (AMD EPYC), summing to 36 s.", "Together these used 63 vCPU-minutes."]}}